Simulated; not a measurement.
{"formula": "K2BO2(OH)", "space_group": "Pnma", "property": "spin–orbit splittings at the band edges", "method": {"name": "r²SCAN with spin–orbit coupling", "program": "dft", "known_error": "In our tests on 11 semiconductors with no atom heavier than tellurium, r²SCAN's split-off energies were typically 5% under the measured ones (in Carrier and Wei, arXiv:cond-mat/0403409), while its gaps are usually too narrow, and its spin splittings have had only one test against measurement (Sakano et al., arXiv:1205.3005)."}, "notes": ["The bands, and so the gap, were made self-consistent with spin–orbit coupling, with no atom moved.", "The crystal has an inversion, which with time reversal keeps every level twofold, so no band's spins are split.", "The remaining notes are on the crystal's structure and ground state.", "The gap in r²SCAN is typically 20 to 30% too narrow, by our tests."], "structure": {"cell": {"a": 9.178, "b": 4.097, "c": 10.561}, "sites": [["K", "4c", 0.0643, 0.25, 0.1148], ["K", "4c", 0.1678, 0.25, 0.4428], ["H", "4c", 0.4267, 0.25, 0.7715], ["B", "4c", 0.1505, 0.25, 0.7509], ["O", "4c", 0.0175, 0.25, 0.675], ["O", "4c", 0.1379, 0.25, 0.8784], ["O", "4c", 0.2764, 0.25, 0.6841]], "relaxed_in": "r²SCAN", "starting_structure": "a guess, made by putting other elements into another crystal's structure, and relaxing or resizing it with learned potentials"}, "values": {"r²SCAN_gap_without_the_coupling_eV": 4.19, "r²SCAN_gap_with_the_coupling_eV": 4.19, "valence_top_at": "Γ", "conduction_bottom_at": "Γ", "valence_spin_splitting_meV": 0, "valence_spin_splitting_coefficient_α_eV_Å": 0, "conduction_spin_splitting_meV": 0, "conduction_spin_splitting_coefficient_α_eV_Å": 0}, "ground_state": {"method": "r²SCAN", "program": "dft", "energy_above_hull_meV_per_atom": 0, "magnetic_order": "none"}, "notes_on_the_results": {"notes": ["Without the coupling, neither edge is a threefold level that lies clear of the other bands, so no split-off energy is given."]}, "run_times": {"this_property": ["r²SCAN+SOC single point with band energies (28 atoms, 24 k-points, with a search for the band edges over many further k-points): 17 s on 16 vCPUs (AMD EPYC)."]}}